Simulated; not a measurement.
{"formula": "Cs2AgZn2F7", "space_group": "I4/mmm", "property": "refractive index and optical absorption", "method": {"name": "r²SCAN by independent particles, moved to HSE06's gap, without excitons, local fields, phonons or spin–orbit coupling", "program": "dft", "known_error": "In our tests on 54 crystals with direct gaps over 1.2 eV, it missed the refractive index measured below the gap by 3% on average, while Abbe numbers were about a quarter too high, and absorption near the edge was often only half the measured."}, "notes": ["The onsets rest on HSE06's gap, which is too narrow in such halides, and leave out excitons, which lower a real edge and so take back part of that error. In our tests on five, that gap lay from 1.5 eV under the measured edge of absorption to 0.3 above it.", "The remaining notes are on the crystal's structure and ground state.", "r²SCAN puts Cu's and Ag's filled d levels too high, so such a compound's gap is typically 1 to 2 eV too narrow, and can close."], "caution": "Some of these results are doubtful; see the notes after them.", "structure": {"cell": {"a": 4.145, "c": 22.482}, "sites": [["Cs", "4e", 0, 0, 0.1823], ["Ag", "2a", 0, 0, 0], ["Zn", "4e", 0, 0, 0.4134], ["F", "2b", 0, 0, 0.5], ["F", "4e", 0, 0, 0.3245], ["F", "8g", 0, 0.5, 0.0836]], "relaxed_in": "r²SCAN", "starting_structure": "a calculated one from the Alexandria database"}, "values": {"refractive_index_at_long_wavelengths": 1.58, "electronic_permittivity": 2.49, "refractive_index_at_589_nm": 1.59, "birefringence_at_long_wavelengths": 0.001, "birefringence_at_589_nm": 0.001, "abbe_number": 72, "onset_of_direct_absorption_at_1_per_μm_eV": 6.44, "onset_above_band_gap_eV": 1.29, "onset_of_direct_absorption_at_10_per_μm_eV": 6.97, "direct_absorption_at_589_nm_per_μm": 0, "efficiency_of_an_ideal_solar_cell_0.5_μm_thick_by_direct_absorption_percent": 0.0}, "ground_state": {"method": "r²SCAN", "program": "dft", "energy_above_hull_meV_per_atom": 43, "magnetic_order": "none"}, "notes_on_the_results": {"notes": ["Every transition is moved up by 1.57 eV, which makes the least direct gap 5.17 eV, as in HSE06. The band gap in HSE06 is 5.15 eV, and without phonons nothing is absorbed between the two.", "The transition across r²SCAN's least direct gap, at Γ, is forbidden or nearly so: its Kane energy 2|p|²/m is under 0.01 eV. The first transition at that point whose mean Kane energy is 1 eV or more lies 1.77 eV higher.", "Direct absorption that is under 1 per μm, but can still matter in a thick piece, begins at the least direct gap of 5.17 eV.", "Some polarisation reaches 1 per μm at 6.12 eV, and at 6.54 eV all of them do, a spread of 0.42 eV. By axis, it is first reached at 6.12 eV across c and 6.54 eV along c.", "Up to 12 eV, the mean ε₂, smoothed by 0.1 eV, has peaks of 0.80 at 7.4 eV, 1.9 at 10.5 eV and 2.0 at 11.0 eV.", "Spin–orbit coupling, which is left out, narrows the least direct gap by 0.18 eV, and may move the onsets by as much."]}, "run_times": {"this_property": ["HSE06 single point with band energies (12 atoms, 25 k-points, bands at 4 k-points): 14 s on 16 vCPUs (Intel Xeon).", "r²SCAN single point with independent-particle optics (12 atoms, 100 k-points, 50-point k-mesh for the optics, 95 bands, k·p interpolation between the k-points): 63 s on 4 vCPUs (Intel Xeon).", "r²SCAN single point with independent-particle optics (12 atoms, 100 k-points, 1 k-point for the optics, 23 empty bands): 29 s on 4 vCPUs (Intel Xeon).", "Together these used 9.9 vCPU-minutes."]}}